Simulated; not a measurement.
{"material": "amorphous SiO₂/largely crystalline HfO₂ with an oxide layer of 50% Ca and 50% Nb, at 3.6×10¹⁴ cations/cm²", "family": "thinner and thicker dipole layers between amorphous silica and largely crystalline hafnia", "design": {"dopant": "Ca", "codopant": "Nb", "share": 50, "cations": 4}, "added_cations_1e14_per_cm2": {"Ca": 1.81, "Nb": 1.81}, "method": "Learned potentials made this structure. NEP89 quenched the two films, and PET-MAD relaxed them, and then, with every mass set to 25 u, melted the middle of the stack at 5000 K, held it at 3200 K for 4.5 ps, cooled it to 1400 K in 9 ps and then to 100 K, and relaxed it. r²SCAN at 500 eV (PAW, Γ point, dipole correction) then relaxed it for up to 12 steps, towards 0.12 eV/Å. Atoms tagged 0 stayed where the potentials put them, and those tagged 2 moved as one body. The undoped stacks' and crystalline oxides' values were calculated beforehand in the DFT code, with the same PAW files. A threshold shift is the vacuum step of a blank, which is the same stack with a layer of HfO₂, less this stack's. The blank's layer has as many cations as this one. What HSE06 adds to the blank is taken from a blank with eight. No cell was tested for whether bonds still join the silica to the hafnia.", "check_against_measurements": "At this dose the method failed its check. With La, Al and Y, mean shifts from the blank were 0.165 V off, where predicting no shift gives 0.166, though the three came out in the measured order. From the stack with no layer, which wasn't the check's zero, they were 0.05 V off. The measured values were interpolated or scaled from other doses, and the other elements and quantities are unchecked at this one. No measured shift was compared for Ca. No measured shift was compared for Nb.", "limits": "There is no silicon channel, gate metal or fixed charge, and the layer was put at the interface by hand. The potentials have no explicit long-range electrostatics. PET-MAD's energies favour large dipoles more than r²SCAN's do, so it probably exaggerates differences between layers. The slab's free faces can set its gap. The melt's height is fixed by an assumed volume for each oxide, which the added thickness mostly repeats.", "note": "This is one small glass. Its step scatters from glass to glass by 0.6 to 1.2 V, depending on the layer, so only the mean of many is a prediction. A state's shares are as the DFT code divides it among the atoms, and another division would give other shares.", "zero_of_the_shifts": "The blank only adds HfO₂ to HfO₂, which should shift nothing, yet its vacuum step lies 0.21 ± 0.05 V from that of the stack with no layer, for an unknown cause. So the zero of these shifts is unsure by about that much, and those from the blank were mostly more negative than the measured ones.", "threshold_shift_of_all_cells_V": {"mean": -0.224, "standard_error": 0.067, "cells": 128, "mean_from_the_stack_with_no_layer": -0.011}, "r2SCAN": {"vacuum_step_hafnia_less_silica_eV": -0.938, "slab_gap_eV": 3.565, "highest_filled_state_shares": {"O": 0.95, "Si": 0.0, "Hf": 0.04, "Ca": 0.0, "Nb": 0.0}, "lowest_empty_state_shares": {"O": 0.32, "Si": 0.02, "Hf": 0.01, "Ca": 0.01, "Nb": 0.64}, "threshold_shift_V": -0.658, "largest_force_left_eV_per_angstrom": 0.062, "dopants": {"Ca": {"effective_coordination_number": 4.89, "oxygen_bond_angstrom": 2.407, "share_of_its_oxygens_on_Si": 0.33, "share_of_its_oxygens_on_Hf": 0.67}, "Nb": {"effective_coordination_number": 4.28, "oxygen_bond_angstrom": 1.885, "share_of_its_oxygens_on_Si": 0.56, "share_of_its_oxygens_on_Hf": 0.33}}, "Si_O_Si_bridges": 43, "oxygens_on_one_Si": 10, "O_O_bonds": 0}, "structure_from_the_learned_potentials": {"cell_angstrom": [10.5, 10.5, 28.0], "elements": "O O Si O O O O O O Si Si O Si Si Si O O O Si O O O Si O O O Si Si O O Si O O O Si O Si O O Si O O O O O Si O Si O Si Si O O Si Si Si O O O O O Si O O O O Si Si O O O O Hf O O Hf Hf O O Hf O O O Hf O O O O O O O O O Hf O O O Hf Hf O O Hf O Hf O O Hf O Hf O Hf O O O Hf O Hf Hf O O O O O Hf Hf O Hf Hf Hf Hf O O O O O O Hf O O O O Hf O O Ca O Ca O O O O O O Nb Nb", "tags": "01111011100000101111101111100001011011100010001001100011011011101101010121122121111122211211222211222111122221212111122222112112111111221122222211111111111", "positions_angstrom": [[4.499, 5.243, 8.151], [1.852, 2.394, 9.839], [6.811, 0.378, 15.099], [9.917, 9.385, 14.62], [4.04, 4.434, 13.238], [5.368, 9.921, 7.981], [0.191, 2.441, 16.932], [8.92, 0.471, 9.863], [10.435, 6.43, 10.676], [0.792, 3.009, 8.802], [7.914, 2.068, 6.528], [8.447, 5.785, 8.661], [2.76, 0.124, 5.787], [0.438, 2.083, 6.017], [8.909, 6.645, 10.045], [2.792, 8.955, 5.374], [1.998, 5.656, 12.295], [8.829, 8.282, 9.852], [0.93, 6.82, 11.926], [7.931, 6.298, 11.283], [0.616, 9.581, 9.907], [0.823, 3.657, 5.632], [6.522, 5.992, 12.029], [5.997, 1.022, 9.98], [9.549, 9.755, 12.082], [7.851, 2.476, 11.139], [1.559, 1.813, 11.333], [3.788, 9.513, 8.175], [1.086, 4.467, 8.083], [6.609, 2.054, 5.522], [2.963, 7.455, 6.205], [5.448, 5.976, 10.778], [4.731, 3.863, 5.897], [6.855, 4.47, 12.769], [4.816, 4.864, 9.741], [4.02, 1.155, 5.369], [2.912, 4.349, 12.05], [1.884, 8.118, 11.584], [6.138, 6.79, 13.355], [8.201, 5.135, 7.204], [9.337, 1.757, 5.774], [6.716, 5.608, 6.635], [10.452, 1.743, 11.486], [8.079, 3.522, 7.232], [2.84, 0.066, 7.406], [6.01, 0.874, 8.397], [5.882, 3.635, 9.815], [5.057, 2.26, 6.055], [9.622, 5.495, 6.434], [9.214, 1.957, 10.467], [6.263, 2.394, 10.792], [3.342, 8.028, 7.682], [1.396, 0.926, 5.327], [5.08, 5.308, 6.622], [2.031, 9.478, 10.699], [0.17, 7.93, 14.747], [7.493, 1.018, 7.718], [2.162, 0.338, 11.61], [5.648, 4.488, 15.283], [1.676, 6.366, 6.222], [3.455, 4.432, 10.52], [9.413, 10.495, 13.545], [9.798, 3.072, 9.45], [4.261, 6.503, 5.824], [3.333, 9.496, 9.744], [0.124, 7.161, 13.311], [0.707, 5.04, 6.571], [9.577, 9.611, 10.44], [0.707, 1.94, 7.599], [2.194, 2.915, 12.325], [5.08, 1.998, 7.668], [6.153, 1.855, 14.778], [9.044, 4.723, 21.134], [5.677, 10.254, 18.835], [9.078, 2.252, 18.861], [3.792, 2.137, 22.24], [7.292, 2.138, 22.241], [3.718, 10.341, 17.046], [5.541, 6.086, 22.614], [2.179, 9.058, 17.135], [2.05, 10.234, 18.997], [7.21, 8.014, 16.958], [5.524, 2.28, 18.837], [8.99, 9.042, 17.087], [0.288, 8.86, 20.858], [9.045, 3.281, 22.663], [3.792, 8.859, 20.855], [7.353, 5.262, 17.11], [8.919, 10.21, 18.869], [3.796, 6.138, 20.656], [5.724, 9.73, 15.294], [5.49, 7.534, 18.753], [7.286, 8.858, 20.856], [9.036, 9.972, 21.141], [7.29, 6.139, 20.656], [9.037, 0.838, 22.614], [2.085, 5.012, 19.01], [0.288, 6.284, 18.616], [5.54, 9.976, 21.144], [7.296, 3.609, 20.848], [2.041, 3.279, 22.657], [0.29, 1.067, 18.496], [1.674, 3.784, 15.143], [5.522, 3.795, 17.337], [9.031, 5.049, 19.053], [0.292, 6.14, 20.654], [5.544, 4.726, 21.133], [5.541, 0.841, 22.62], [0.289, 7.382, 22.244], [0.341, 9.989, 17.085], [3.79, 7.384, 22.244], [5.354, 2.334, 12.113], [9.036, 8.527, 22.668], [5.462, 5.02, 18.96], [9.053, 3.746, 17.394], [9.19, 7.583, 18.525], [7.301, 6.57, 18.564], [0.29, 2.136, 22.238], [2.04, 6.084, 22.61], [3.794, 3.608, 20.846], [2.04, 0.837, 22.611], [0.288, 0.889, 20.655], [7.654, 0.205, 16.586], [7.31, 1.23, 18.543], [7.287, 7.383, 22.245], [0.298, 5.003, 17.157], [2.006, 3.718, 17.169], [2.04, 9.971, 21.139], [5.43, 9.03, 17.195], [3.764, 6.4, 18.5], [1.915, 7.526, 18.413], [1.988, 2.255, 18.684], [8.99, 3.969, 15.329], [3.837, 2.647, 17.001], [3.798, 0.889, 20.657], [2.04, 8.526, 22.667], [3.765, 1.227, 18.534], [10.238, 4.184, 12.96], [7.288, 0.889, 20.658], [0.292, 3.609, 20.844], [5.537, 8.53, 22.673], [2.044, 4.723, 21.133], [9.04, 6.086, 22.612], [5.543, 3.283, 22.659], [7.788, 5.951, 14.979], [9.639, 7.332, 15.858], [3.998, 6.212, 14.85], [3.664, 5.158, 16.935], [1.655, 8.101, 15.352], [10.184, 1.35, 13.968], [3.915, 7.766, 16.786], [7.263, 2.736, 17.152], [7.833, 0.172, 13.862], [5.669, 3.396, 13.735], [10.494, 3.253, 14.392]]}, "structure_after_r2SCAN": {"cell_angstrom": [10.5, 10.5, 28.0], "elements": "O O Si O O O O O O Si Si O Si Si Si O O O Si O O O Si O O O Si Si O O Si O O O Si O Si O O Si O O O O O Si O Si O Si Si O O Si Si Si O O O O O Si O O O O Si Si O O O O Hf O O Hf Hf O O Hf O O O Hf O O O O O O O O O Hf O O O Hf Hf O O Hf O Hf O O Hf O Hf O Hf O O O Hf O Hf Hf O O O O O Hf Hf O Hf Hf Hf Hf O O O O O O Hf O O O O Hf O O Ca O Ca O O O O O O Nb Nb", "tags": "01111011100000101111101111100001011011100010001001100011011011101101010121122121111122211211222211222111122221212111122222112112111111221122222211111111111", "positions_angstrom": [[4.499, 5.243, 8.151], [1.874, 2.37, 9.8], [6.688, 0.471, 14.777], [9.543, 9.264, 14.489], [4.007, 4.532, 13.128], [5.368, 9.921, 7.981], [0.099, 2.596, 16.552], [8.95, 0.504, 9.785], [10.394, 6.474, 10.628], [0.792, 3.009, 8.802], [7.914, 2.068, 6.528], [8.447, 5.785, 8.661], [2.76, 0.124, 5.787], [0.438, 2.083, 6.017], [8.896, 6.715, 9.972], [2.792, 8.955, 5.374], [1.913, 5.624, 12.185], [8.861, 8.331, 9.681], [0.875, 6.819, 11.884], [7.895, 6.487, 11.214], [0.658, 9.588, 9.837], [0.823, 3.657, 5.632], [6.478, 6.103, 11.883], [6.01, 1.039, 9.972], [9.55, 9.704, 11.969], [7.869, 2.462, 11.127], [1.593, 1.774, 11.287], [3.788, 9.513, 8.175], [1.086, 4.467, 8.083], [6.609, 2.054, 5.522], [2.963, 7.455, 6.205], [5.412, 6.057, 10.646], [4.731, 3.863, 5.897], [6.821, 4.586, 12.56], [4.818, 4.861, 9.706], [4.02, 1.155, 5.369], [2.864, 4.342, 11.98], [1.844, 8.111, 11.575], [6.06, 6.915, 13.189], [8.201, 5.135, 7.204], [9.337, 1.757, 5.774], [6.716, 5.608, 6.635], [10.491, 1.666, 11.424], [8.079, 3.522, 7.232], [2.84, 0.066, 7.406], [6.01, 0.874, 8.397], [5.94, 3.681, 9.763], [5.057, 2.26, 6.055], [9.622, 5.495, 6.434], [9.237, 1.964, 10.449], [6.29, 2.432, 10.741], [3.342, 8.028, 7.682], [1.396, 0.926, 5.327], [5.08, 5.308, 6.622], [2.04, 9.459, 10.681], [0.19, 8.059, 14.628], [7.493, 1.018, 7.718], [2.197, 0.31, 11.589], [5.685, 4.716, 15.031], [1.676, 6.366, 6.222], [3.462, 4.412, 10.473], [9.296, 10.481, 13.393], [9.812, 3.102, 9.458], [4.261, 6.503, 5.824], [3.354, 9.467, 9.744], [0.062, 7.12, 13.293], [0.707, 5.04, 6.571], [9.604, 9.632, 10.322], [0.707, 1.94, 7.599], [2.224, 2.88, 12.274], [5.08, 1.998, 7.668], [6.043, 1.966, 14.6], [8.992, 4.974, 20.765], [5.631, 10.48, 18.495], [9.028, 2.474, 18.535], [3.74, 2.388, 21.87], [7.24, 2.389, 21.872], [3.722, 10.562, 16.698], [5.49, 6.337, 22.245], [2.156, 9.32, 16.775], [2.02, 10.485, 18.619], [7.213, 8.154, 16.555], [5.468, 2.511, 18.521], [8.956, 9.236, 16.842], [0.236, 9.111, 20.489], [8.993, 3.532, 22.294], [3.74, 9.11, 20.486], [7.363, 5.444, 16.782], [8.87, 10.457, 18.52], [3.744, 6.389, 20.287], [5.626, 9.796, 14.892], [5.449, 7.766, 18.377], [7.235, 9.109, 20.487], [8.985, 10.223, 20.772], [7.238, 6.39, 20.287], [8.986, 1.089, 22.244], [2.041, 5.274, 18.635], [0.202, 6.549, 18.184], [5.488, 10.227, 20.775], [7.245, 3.86, 20.478], [1.989, 3.53, 22.288], [0.238, 1.295, 18.132], [1.595, 3.899, 14.822], [5.484, 3.996, 17.035], [8.988, 5.291, 18.692], [0.241, 6.391, 20.285], [5.493, 4.977, 20.763], [5.489, 1.092, 22.251], [0.237, 7.634, 21.875], [0.288, 10.219, 16.747], [3.739, 7.635, 21.875], [5.311, 2.424, 12.005], [8.984, 8.778, 22.299], [5.422, 5.266, 18.602], [8.997, 3.942, 17.086], [9.065, 7.839, 18.334], [7.252, 6.775, 18.22], [0.239, 2.387, 21.869], [1.988, 6.335, 22.241], [3.743, 3.859, 20.477], [1.989, 1.088, 22.242], [0.236, 1.14, 20.286], [7.484, 0.325, 16.276], [7.245, 1.446, 18.202], [7.235, 7.634, 21.876], [0.253, 5.128, 16.848], [1.982, 3.944, 16.827], [1.988, 10.222, 20.77], [5.421, 9.233, 16.856], [3.692, 6.634, 18.134], [1.862, 7.768, 18.021], [1.934, 2.496, 18.313], [8.951, 4.122, 15.006], [3.81, 2.858, 16.653], [3.746, 1.14, 20.288], [1.988, 8.778, 22.298], [3.718, 1.45, 18.179], [10.196, 4.018, 12.666], [7.236, 1.14, 20.288], [0.241, 3.86, 20.475], [5.486, 8.781, 22.304], [1.992, 4.974, 20.763], [8.989, 6.337, 22.243], [5.491, 3.534, 22.29], [7.772, 6.098, 14.689], [10.035, 7.487, 16.016], [4.112, 6.512, 14.538], [3.618, 5.377, 16.57], [1.681, 8.552, 14.898], [10.133, 1.257, 13.898], [3.872, 7.993, 16.435], [7.211, 2.926, 16.821], [7.717, 0.305, 13.538], [5.637, 3.524, 13.575], [10.432, 3.232, 14.188]]}, "run_times": ["melt and quench of 2 cells with the learned potential PET-MAD, 64 runs (155 atoms): 2,238 to 5,243 s each on 4 vCPUs (AMD EPYC, Intel Xeon).", "r²SCAN relaxation, 128 runs (155 atoms): 98 to 640 s each on 16 vCPUs (AMD EPYC, Intel Xeon).", "HSE06 single point, 4 runs (155 atoms): 400 to 647 s each on 16 vCPUs (AMD EPYC)."]}